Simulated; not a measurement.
{"step": "MoCl4* → MoCl3* + Cl*", "face": "tetragonal MoSi₂(112)", "about": "Part of a network of reactions for the thermal atomic layer deposition of MoSi2 on itself. The slab was cut from the crystal at rev-vdW-DF2's lattice (a = 3.215, c = 7.867 Å), and is 8.3 Å thick, with its lowest 57% of atoms held and Si outermost. In rev-vdW-DF2 it had the lowest surface energy of 19 endings of 9 low-index faces that aren't polar, each in its smallest cell, at chemical potentials midway between those of the film's equilibria with its two neighbouring solids. In rev-vdW-DF2's tests of this slab with Cl, CO and an adatom, a finer k-mesh than the energies' moved an energy of adsorption by up to 0.02 eV (1.8%), a wider cell (where the site was the same) by 0.03 eV (2.3%), and more held layers by 0.09 eV (7.4%), where the percentages are of those energies' mean size. Its outer atoms shift off their symmetric places, in patterns that lie within 0.02 eV a cell of one another. The film is taken to be this form of the crystal, though it may grow in another, or be amorphous.", "method": "Plane-wave PAW DFT in our DFT code. rev-vdW-DF2 made the structures and vibrations, from starts that learned potentials proposed, and r²SCAN+rVV10, optB88-vdW and RPBE are single points on those structures. optB88-vdW is close kin to rev-vdW-DF2, so their agreement shows little, and RPBE has no dispersion, so it binds large fragments too weakly. A star marks what is adsorbed. Each fragment is alone in its cell on a clean face, where a film that grows is crowded and rough. Energies are electronic, with no zero-point energy unless they say so. The slab is Mo24Si60, with its lowest 48 atoms held, in a cell of 1.24 nm² by 25 Å, with a dipole correction. Its k-mesh is 2×2 shifted for structures and 3×3 for energies, which are extrapolated from a Gaussian smearing of 0.2 eV. Each energy had a search for lower electronic states. rev-vdW-DF2's also tested for a magnet, and the other methods have spin only where it found one. Wavenumbers are with the slab held still, so by the reduced mass the stretch of a bond to one of its atoms is too low, by up to about half where that atom is much the lighter. Reactants and products are each at their lowest found, and apart, from runs that aren't among those timed here. For a metal complex that any cycle doses, a whole silane, H2, O2, O3 and N2O, that is only among the forms in which it lands from the gas. Free molecules and solids were relaxed in rev-vdW-DF2 too, in cells and meshes of their own, and each method has one cutoff for them and the slab. Atoms count as bonded within 1.22 times the sum of their covalent radii plus 0.1 Å, and hollows of different stacking aren't told apart.", "search": "The learned potential PET-MAD began 18 scans and 40 guesses with the bonds half made, and refined the lowest, which it also tried at 24 other places. Another learned potential climbed from 32 copies of the lowest tops. DFT tried 5 of the lowest paths, and a lower one may exist. Moves between sites and conformers are taken to be faster than the step. One calculator jumped between all these structures, which is the likely cause of any warning on its trajectory's energy.", "known_errors": ["Against 15 barriers of small molecules on Ru, Rh, Ir and NiAl, derived from measurements (three are those of functionals that match molecular beams, one of them RPBE), the mean absolute error was 0.41 eV (46% of the mean size) in rev-vdW-DF2, 0.50 (55%) in r²SCAN+rVV10, 0.35 (39%) in optB88-vdW and 0.16 (18%) in RPBE. On average rev-vdW-DF2 put the 7 from the gas 0.56 eV (77%) too low, the 5 splittings on the surface 0.29 eV (31%) too low and the 3 recombinations 0.28 eV (22%) too high. In rev-vdW-DF2, 29 differences between them of over 0.2 eV (0.87 on average) were 58% off, and 86% had the right sign. So rev-vdW-DF2 missed our pass mark (0.2 eV and 25%, with differences under 50% off and 85% right in sign). RPBE met it. Trends between faces are barely tested. No measured case had a halogen, a precursor or a large ligand, or was on Mo or a silicide.", "In all 26 whole reactions that were checked against tabulated enthalpies (of metal halides, carbonyls and RuO₄), all four methods put the way from the gaseous precursor to the film too far uphill, by a mean 1.6 to 1.9 eV a molecule (47% to 57% of the mean size). Their spread doesn't show this error, and how it's shared among the steps is unknown.", "A random 162 steps were searched again on PET-MAD alone, about three times as hard and from another seed. In rev-vdW-DF2 its top was over 0.1 eV lower (about 14% of a typical barrier) in 24, and that much higher in 11. Only 10 of the lower ones were converged saddles that lead to the products, and those were at most 0.5 eV lower.", "As a test of the program alone, VASP made r²SCAN+rVV10 single points on the same structures for 1099 steps of smaller fragments without spin. Its barriers differed from our DFT code's by a mean 0.004 eV (0.6% of their mean size), and by at most 0.03."], "outcome": "The top is a saddle that was converged on DFT's forces, with a negative curvature along its mode. DFT relaxations from its two sides gave the structures before and after it. Those could stop at 0.05 eV/Å, so either may be a shelf and no true minimum.", "top_above_the_reactants_eV": {"rev-vdW-DF2": 0.05, "r²SCAN+rVV10": 0.02, "optB88-vdW": 0.04, "RPBE": -0.06, "range": "0.11 eV, of values near zero (0.03 eV without RPBE)"}, "top_above_the_free_molecule_eV": {"rev-vdW-DF2": -2.65, "r²SCAN+rVV10": -2.69, "optB88-vdW": -2.65, "RPBE": -1.21, "range": "1.48 eV, 64% of their mean size (0.04 eV without RPBE)", "signs": "agree"}, "reaction_energy_eV": {"rev-vdW-DF2": -2.12, "r²SCAN+rVV10": -2.17, "optB88-vdW": -1.99, "RPBE": -2.29, "range": "0.30 eV, 14% of their mean size (0.18 eV without RPBE)", "signs": "agree"}, "rates": {"about": "By transition-state theory, at kT/h over the highest in free energy of the top and the two sides, with no tunnelling, diffusion or count of equivalent paths. Where two fragments meet, a constant is per site, and is to be multiplied by both coverages. The adsorbate's atoms vibrate harmonically on a rigid slab, with imaginary modes and those under 50 cm⁻¹ raised to that, which understates the entropy of what is loosely bound.", "°C": [200, 300, 400], "forward": {"rev-vdW-DF2_zero_point_change_to_the_top_eV": -0.01, "rev-vdW-DF2_prefactor_over_the_top_at_300_°C_per_s": "4.8e+12", "log10_rate_constant_per_s": {"rev-vdW-DF2": [12.2, 12.3, 12.4], "r²SCAN+rVV10": [12.5, 12.5, 12.6], "optB88-vdW": [12.4, 12.4, 12.5], "RPBE": [13.0, 13.1, 13.1], "range": [0.8, 0.8, 0.7], "range_without_RPBE": [0.3, 0.2, 0.2]}}, "backward": {"rev-vdW-DF2_zero_point_change_to_the_top_eV": -0.02, "rev-vdW-DF2_prefactor_over_the_top_at_300_°C_per_s": "6.5e+12", "log10_rate_constant_per_s": {"rev-vdW-DF2": [-10.2, -6.1, -3.3], "r²SCAN+rVV10": [-10.5, -6.4, -3.5], "optB88-vdW": [-8.7, -4.9, -2.2], "RPBE": [-11.2, -6.9, -3.8], "range": [2.5, 2.0, 1.6], "range_without_RPBE": [1.8, 1.5, 1.3]}}, "from_the_gas": {"about": "Of an ideal gas that is trapped at every collision, and then either leaves or takes this step, on 15 sites a nm².", "collisions_per_site_and_s_at_10_Pa": [5200.0, 4800.0, 4400.0], "log10_chance_per_collision": {"rev-vdW-DF2": [0.0, 0.0, 0.0], "r²SCAN+rVV10": [0.0, 0.0, 0.0], "optB88-vdW": [0.0, 0.0, 0.0], "RPBE": [0.0, 0.0, 0.0], "range": [0.0, 0.0, 0.0], "range_without_RPBE": [0.0, 0.0, 0.0]}}}, "in_rev-vdW-DF2": {"apart": {"MoCl4*": "Mo to 1 Mo and 2 Si; Cl to 1 Si (×3)", "MoCl3*": "Mo to 2 Mo and 5 Si; Cl to 1 Si (×3)", "Cl*": "Cl to 1 Si"}, "along_the_path": {"before": {"eV_against_the_top_on_the_structures_mesh": -0.05, "parting_Mo1–Cl4_Å": 2.54, "bonded": "Mo to 1 Mo and 2 Si; Cl to 1 Si (×3)"}, "top": {"eV_against_the_top_on_the_structures_mesh": 0.0, "parting_Mo1–Cl4_Å": 3.06, "bonded": "Mo to 1 Mo and 2 Si; Cl to 1 Si (×3)"}, "after": {"eV_against_the_top_on_the_structures_mesh": -0.86, "parting_Mo1–Cl4_Å": 5.45, "bonded": "Mo to 1 Mo and 4 Si; Cl to 1 Si (×2)"}}, "at_the_top": {"bonds_to_the_slab_Å": {"Mo1–Si(s)": [2.44, 2.56], "Mo1–Mo(s)": [3.04], "Cl2–Si(s)": [2.25], "Cl3–Si(s)": [2.47], "Cl4–Si(s)": [2.2]}, "own_bonds_Å": {"Mo1–Cl2": 2.58, "Mo1–Cl3": 2.41, "Mo1–Cl5": 2.32}, "bader_charge_e": -1.44, "bader_charges_e": {"Mo1": 0.95, "Cl2": -0.66, "Cl3": -0.54, "Cl4": -0.69, "Cl5": -0.5}, "work_function_eV": {"clean": 4.58, "with_it": 5.02}, "d_band_centre_of_the_bonded_atoms_when_clean_eV": -0.28, "moment_of_the_cell_μB": 1.03, "largest_move_of_a_slab_atom_Å": 0.39, "wavenumbers_cm-1": "66i 42 57 70 80 92 111 119 128 162 192 229 256 305 335", "structure_Å": "Mo1 0.00 0.00 1.59; Cl2 -0.67 -2.42 2.21; Cl3 2.21 -0.41 2.47; Cl4 -3.01 0.10 2.12; Cl5 -0.14 2.09 2.58; Mo(s) 0.38 -1.20 -1.18; Si(s) -0.53 1.21 -0.46; Si(s) 2.07 0.35 0.12; Si(s) -0.97 -2.90 0.03; Si(s) -3.90 0.18 0.11"}}, "notes": ["In RPBE the top lies below the reactants or the products, so the barrier is only the rise to the higher of those."], "doubts": ["Some of these results are doubtful; see the notes after them."], "notes_on_the_results": {"doubts": ["On PET-MAD the molecule broke as it landed in 25 of 112 tries, so it probably also has a faster way to split than this one."]}, "run_times": ["a search for a fragment's poses with the learned potential PET-MAD (89 atoms): 1,670 s on 16 vCPUs (AMD EPYC).", "a search for a step's saddles with the learned potential PET-MAD (89 atoms): 1,118 s on 16 vCPUs (AMD EPYC).", "rev-vdW-DF2 search for a saddle and its ends in our DFT code, with the learned potential PET-MAD choosing the steps, 2 runs (89 atoms): 1,175 to 6,984 s each on 16 vCPUs (AMD EPYC).", "rev-vdW-DF2 relaxation of a slab in our DFT code (84 atoms): 23 s on 16 vCPUs (AMD EPYC).", "rev-vdW-DF2 single point on a slab in our DFT code, with a search for lower electronic states, 3 runs (84 to 89 atoms): 16 to 232 s each on 16 vCPUs (AMD EPYC).", "r²SCAN+rVV10 single point on a slab in our DFT code, with a search for lower electronic states, 2 runs (84 to 89 atoms): 92 to 506 s each on 16 vCPUs (AMD EPYC).", "optB88-vdW single point on a slab in our DFT code, with a search for lower electronic states, 2 runs (84 to 89 atoms): 29 to 238 s each on 16 vCPUs (AMD EPYC).", "RPBE single point on a slab in our DFT code, with a search for lower electronic states, 2 runs (84 to 89 atoms): 41 to 187 s each on 16 vCPUs (AMD EPYC).", "searches for saddles and their ends with a learned potential, and not DFT (89 atoms): 25 s on one shared H100.", "rev-vdW-DF2 force constants of an adsorbate by finite differences in our DFT code (89 atoms): 688 s on 16 vCPUs (AMD EPYC)."]}